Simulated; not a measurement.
{"formula": "La2Ag4InSn3", "space_group": "P-4m2", "property": "Mössbauer parameters", "of": {"nucleus": "119Sn"}, "method": {"name": "r²SCAN", "program": "dft", "known_error": "In our tests its isomer shifts missed 27 measured ones by 0.12 mm/s on average, and its splittings were typically a quarter off, and too large for tin(II)."}, "notes": ["The parameters are for atoms at rest. Velocities are for the γ ray of 23.87 keV. The splitting has the sign of eQVzz, for the excited level's tabulated quadrupole moment Q of −132 mb (Stone, IAEA, INDC(NDS)-0833, 2021). A site's number counts its element's sites in the structure's order.", "The isomer shift is against CaSnO₃ or SnO₂, from the density at the nucleus by a straight line that is fitted to the measured shifts of 27 sites. How well it ranks similar crystals hasn't been tested.", "Spin–orbit coupling is left out, which can move the gradients at and beside In and Sn. In our tests it moved some heavy elements' by next to nothing, and Bi's in Bi₂Se₃ by over half."], "structure": {"cell": {"a": 4.55, "c": 11.819}, "sites": [["La", "2g", 0, 0.5, 0.2393], ["Ag", "1a", 0, 0, 0], ["Ag", "1b", 0.5, 0.5, 0], ["Ag", "2g", 0, 0.5, 0.6398], ["In", "1c", 0.5, 0.5, 0.5], ["Sn", "1d", 0, 0, 0.5], ["Sn", "2g", 0, 0.5, 0.8649]], "relaxed_in": "r²SCAN", "starting_structure": "a calculated one from the Alexandria database"}, "values": {"sites": {"Sn1": {"isomer_shift_mm_per_s": 1.97, "quadrupole_splitting_mm_per_s": 1.11, "Vzz_1e21_V_per_m2": -13.4, "asymmetry": 0, "Vzz_axis": "along c"}, "Sn2": {"isomer_shift_mm_per_s": 1.76, "quadrupole_splitting_mm_per_s": -0.26, "Vzz_1e21_V_per_m2": 3.05, "asymmetry": 0.32, "Vzz_axis": "along c (towards a neighbouring Ag)"}}, "mean_isomer_shift_mm_per_s": 1.83}, "ground_state": {"method": "r²SCAN", "program": "dft", "energy_above_hull_meV_per_atom": 23, "magnetic_order": "none"}, "notes_on_the_results": {"notes": ["By Löwdin's projections, Sn1's valence shell holds 1.45 s and 2.97 p electrons, of which the p orbital along the axis of Vzz holds 1.16 electrons, and the two across it 0.90 each on average; Sn2's valence shell holds 1.46 s and 3.33 p electrons, of which the p orbital along the axis of Vzz holds 1.10 electrons, and the two across it 1.11 each on average. These counts move charge from anions to cations, so they compare only between sites with like neighbours, and to about 0.03 electron. In our tests such counts followed large changes of a gradient, but not always those of about 10%. In a few test crystals an s electron was worth about +3.6 mm/s of shift, and a p electron −0.4."]}, "run_times": {"this_property": ["r²SCAN single point with electric field gradients, 2 runs (10 atoms): 17 s (768 k-points) and 30 s (1,620 k-points) on 16 vCPUs (AMD EPYC).", "r²SCAN single point (10 atoms, 384 k-points): 44 s on 4 vCPUs (AMD EPYC).", "Together these used 15 vCPU-minutes."]}}